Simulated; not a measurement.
{"formula": "HgFe2Br8", "space_group": "C2/m", "property": "magnetic ordering temperature, exchange couplings and magnons", "method": {"name": "r²SCAN+U+rVV10 (U = 2.5 eV on Fe) fit to collinear orders' energies, with a classical Monte Carlo", "program": "The DFT code and UppASD 6.0.2", "known_error": "On oxides and fluorides with a U it was mostly too low, and came within a quarter of the measured ordering temperature for 7 of 9 in our first test but only 1 of 11 in a second, where it gave 0.1 to 2 times the measured one, and it was far too high for a ferromagnetic iodide."}, "notes": ["These values belong to the calculated collinear order, which may well not be the real one, and another order would have others.", "The couplings are from the energies of collinear orders, with the relaxed crystal held. 16 runs were made, in cells of up to 22 atoms. The k-meshes have 18 to 30 points.", "The model leaves out anisotropy, which can hold a collinear order against a small gain.", "The Curie–Weiss temperature is much rougher than an ordering temperature, and can have the wrong sign where couplings compete.", "A coupling's neighbours are the number of such pairs that an atom of its first site has, on average.", "With the same couplings, quantum spins S would have mean-field and Curie–Weiss temperatures (S + 1)/S times as large as these classical ones.", "With a U the couplings and magnons may still be too strong. Classical spins order too low, which can hide that in the temperature.", "The values leave out spin–orbit coupling.", "The remaining notes are on the crystal's structure and ground state.", "In our tests on five chlorides and bromides, the gap in r²SCAN with a U was up to 1.5 eV too narrow.", "r²SCAN+U+rVV10 can choose the wrong magnetic order, or give one to a crystal that really has none."], "caution": "Some of these results are doubtful; see the notes after them.", "values": {"neel_temperature_K": null, "mean_field_temperature_K": null, "curie_weiss_temperature_K": -74, "model_keeps_the_order": false, "magnon_bandwidth_meV": null, "mean_spins_with_what_they_induce_μB": {"Fe": 5.0}, "chief_couplings": [{"pair": "Fe–Fe", "distance_Å": 4.72, "neighbours": 2, "spins": "opposed", "J_meV": -1.02}, {"pair": "Fe–Fe", "distance_Å": 5.02, "neighbours": 1, "spins": "parallel", "J_meV": -2.49}, {"pair": "Fe–Fe", "distance_Å": 6.43, "neighbours": 2, "spins": "opposed", "J_meV": -3.63}, {"pair": "Fe–Fe", "distance_Å": 6.43, "neighbours": 2, "spins": "parallel", "J_meV": 0.25}, {"pair": "Fe–Fe", "distance_Å": 7.01, "neighbours": 1, "spins": "parallel", "J_meV": -1.32}, {"pair": "Fe–Fe", "distance_Å": 7.84, "neighbours": 2, "spins": "parallel", "J_meV": -0.59}, {"pair": "Fe–Fe", "distance_Å": 7.88, "neighbours": 4, "spins": "opposed", "J_meV": -1.32}]}, "structure": {"cell": {"a": 13.667, "b": 7.838, "c": 6.429, "beta": 93.15}, "sites": [["Hg", "2a", 0, 0, 0], ["Fe", "4i", 0.1771, 0, 0.6254], ["Br", "4i", 0.1781, 0, 0.2577], ["Br", "4i", 0.338, 0, 0.7494], ["Br", "8j", 0.088, 0.2401, 0.7477]], "relaxed_in": "r²SCAN+U+rVV10 (U = 2.5 eV on Fe)", "starting_structure": "a calculated one from the Open Quantum Materials Database"}, "ground_state": {"method": "r²SCAN+U+rVV10", "program": "dft", "energy_above_hull_meV_per_atom": 58, "magnetic_order": "antiferromagnetic"}, "notes_on_the_results": {"notes": ["They are fitted to E = −Σ J e·e over pairs of unit vectors, so a positive J favours parallel spins. There are 7 couplings, out to 7.9 Å, which take in those of longer bonds. The fit misses the energies by 0.04 meV per spin, where those energies span 15 meV per spin.", "All of one atom's couplings add up to: Fe +10.1 meV. In such a sum each counts as positive where it favours this order. In the model, parallel spins lie 15 meV per spin above this order, with the structure held.", "Cooled in UppASD, the model ends in a spiral or canted state, 0.44 meV per spin below this order. That gain is 8.0% of the cooled state's energy. In that state the Fe–Fe pairs at 4.72 Å that are opposed in this order have a mean cosine of −0.32, and the Fe–Fe pairs at 5.02 Å that are parallel in this order have a mean cosine of −0.36.", "In a classical Monte Carlo (UppASD) the cooled state orders at 22 K, against 42 K in mean field. Since that state isn't the collinear order that was calculated, neither of its temperatures is given as a value.", "The remaining notes are on the crystal's structure and ground state.", "The crystal's relaxation moved far from the starting structure."]}, "run_times": {"this_property": ["r²SCAN+U+rVV10 single point, 14 runs (22 atoms, 18 k-points, spin-polarised): 9 to 19 s each on 16 vCPUs (Intel Xeon), summing to 3.2 min.", "r²SCAN+U+rVV10 single point, 2 runs (11 atoms, 30 k-points, spin-polarised): 17 to 24 s each on 4 vCPUs (Intel Xeon).", "UppASD, classical Heisenberg Monte Carlo temperature scan with the model's ground state (4 spins and 28 couplings per cell, supercells of some thousands of spins): 35 s on 16 vCPUs (AMD EPYC).", "Together these used 64 vCPU-minutes."]}}